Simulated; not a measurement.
{"formula": "ScTi2In4", "space_group": "I4/mmm", "property": "Bader charges", "method": {"name": "r²SCAN, with Bader's analysis of the density", "program": "our DFT code", "known_error": "In our tests on over 100 crystals, our DFT code's and VASP's mean charges of an element differed by 0.01 e in the median, and by about 0.3 e at most, in perchlorates, where our DFT code's match a calculation with all the electrons."}, "notes": ["A Bader charge is not an oxidation state: in a salt it's usually smaller, and in an alloy it also counts how the atoms share the space.", "Our own script averages the atoms' charges, and gives any maximum of the density on a bond between two like atoms of a non-metal or metalloid to those atoms.", "Electrons between the atoms, as in an electride, count as an atom's unless the density has a maximum there.", "The remaining notes are on the crystal's structure and ground state.", "r²SCAN can give a metal moments that are too large, or that the real one lacks, and can choose the wrong order."], "values": {"mean_charges_e": {"Sc": 1.45, "Ti": 0.98, "In": -0.85}, "mean_basin_volumes_Å3": {"Sc": 14.0, "Ti": 13.6, "In": 26.8}}, "structure": {"cell": {"a": 7.137, "c": 5.824}, "sites": [["Sc", "2a", 0, 0, 0], ["Ti", "4d", 0, 0.5, 0.25], ["In", "8h", 0.2951, 0.2951, 0]], "relaxed_in": "r²SCAN", "starting_structure": "a calculated one from the Alexandria database"}, "ground_state": {"method": "r²SCAN", "program": "our DFT code", "energy_above_hull_meV_per_atom": 31, "magnetic_order": "antiferromagnetic"}, "run_times": {"this_property": ["Our DFT code, r²SCAN single point with Bader charges (14 atoms, 320 k-points, spin-polarised): 39 s on 16 vCPUs (AMD EPYC)."]}}